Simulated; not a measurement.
{"formula": "BaMgVF7", "space_group": "P2_1/c", "property": "electric field gradients and quadrupole couplings", "method": {"name": "r²SCAN+U (U = 1 eV on V)", "program": "dft", "known_error": "In our tests on 74 crystals, none a known magnet or with a U, 83 quadrupole couplings lay typically 10% from the measured ones, but small ones can be far off, and in four salts with nearly degenerate d orbitals Fe's Mössbauer splittings were mostly 1.6 to 3 times too large."}, "notes": ["The gradients are for atoms at rest. Vzz is the tensor's principal value of largest size. A coupling is the size of eQVzz/h, for the isotope's tabulated quadrupole moment Q (Stone, IAEA, INDC(NDS)-0833, 2021). A site's number counts its element's sites in the structure's order.", "The gradients are those of the magnetic state, whose order, uneven filling of the orbitals or slight distortion can give a site a gradient or an asymmetry that the structure's symmetry forbids. Where it makes a site's atoms differ, the largest is given. An NQR line leaves out the hyperfine field of that order, which would split it.", "The remaining notes are on the crystal's structure and ground state.", "In our tests on five chlorides and bromides, the gap in r²SCAN with a U was up to 1.5 eV too narrow. We have tested no fluoride, whose gap may be several eV too narrow.", "r²SCAN+U can choose the wrong magnetic order, or give one to a crystal that really has none."], "caution": "Some of these results are doubtful; see the notes after them.", "structure": {"cell": {"a": 5.581, "b": 9.825, "c": 9.559, "beta": 93.16}, "sites": [["Ba", "4e", 0.2331, 0.1801, 0.0006], ["Mg", "4e", 0.1926, 0.6044, 0.8108], ["V", "4e", 0.3058, 0.613, 0.1876], ["F", "4e", 0.0214, 0.7175, 0.2524], ["F", "4e", 0.1121, 0.5405, 0.6269], ["F", "4e", 0.1303, 0.047, 0.6303], ["F", "4e", 0.241, 0.6907, 0.0015], ["F", "4e", 0.3804, 0.0512, 0.3746], ["F", "4e", 0.3864, 0.5454, 0.3678], ["F", "4e", 0.4704, 0.719, 0.7453]], "relaxed_in": "r²SCAN+U (U = 1 eV on V)", "starting_structure": "a calculated one from the Materials Project"}, "values": {"sites": {"Ba": {"Vzz_1e21_V_per_m2": -5.07, "asymmetry": 0.79, "isotope": "137Ba", "quadrupole_coupling_size_MHz": 29.0, "highest_NQR_line_MHz": 15.9}, "Mg": {"Vzz_1e21_V_per_m2": -1.06, "asymmetry": 0.87, "isotope": "25Mg", "quadrupole_coupling_size_MHz": 5.08, "highest_NQR_line_MHz": 1.37}, "V": {"Vzz_1e21_V_per_m2": -9.7, "asymmetry": 0.25, "Vzz_axis": "towards a neighbouring F", "isotope": "51V", "quadrupole_coupling_size_MHz": 12.2, "highest_NQR_line_MHz": 2.6}, "F1": {"Vzz_1e21_V_per_m2": 4.97, "asymmetry": 0.4}, "F2": {"Vzz_1e21_V_per_m2": -2.55, "asymmetry": 0.74}, "F3": {"Vzz_1e21_V_per_m2": 6.53, "asymmetry": 0.07}, "F4": {"Vzz_1e21_V_per_m2": 5.96, "asymmetry": 0.31}, "F5": {"Vzz_1e21_V_per_m2": 6.55, "asymmetry": 0.73}, "F6": {"Vzz_1e21_V_per_m2": -6.4, "asymmetry": 0.92}, "F7": {"Vzz_1e21_V_per_m2": 4.38, "asymmetry": 0.16}}}, "ground_state": {"method": "r²SCAN+U", "program": "dft", "energy_above_hull_meV_per_atom": 8, "magnetic_order": "ferromagnetic", "kind_of_order_is_decided_in_this_method": false}, "notes_on_the_results": {"notes": ["By Löwdin's projections, V's d orbitals hold 3.08 electrons, and dxy + dx²−y² − (dxz + dyz)/2 − dz² is −0.78, with z along the axis of Vzz. These counts move charge from anions to cations, so they compare only between sites with like neighbours, and to about 0.03 electron. A positive imbalance makes Vzz more positive, but uneven p orbitals, which aren't counted, often outweigh it.", "Where the asymmetry is near 1, Vzz's sign and axis say little.", "The remaining notes are on the crystal's structure and ground state.", "The magnetic order is undecided, since the lowest states are too close to rank with confidence.", "The electrons with a U may settle in several states, and this is the lowest that a search found in this cell."]}, "run_times": {"this_property": ["r²SCAN+U single point with electric field gradients (40 atoms, 84 k-points, spin-polarised): 1.7 min on 16 vCPUs (AMD EPYC).", "r²SCAN+U single point (40 atoms, 84 k-points, spin-polarised): 2.0 min on 16 vCPUs (AMD EPYC).", "Together these used 59 vCPU-minutes."]}}